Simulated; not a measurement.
{"formula": "Be4TeO7", "space_group": "F-43m", "property": "second-order optical susceptibility", "method": {"name": "r²SCAN perturbation theory to third order, for the electrons at low frequency with the ions held", "program": "The DFT code for the response for the crystal's structure, with our own scripts for the figures over directions", "known_error": "In our tests on 17 crystals with gaps over 1.5 eV in r²SCAN, a main entry was typically 15% from the one measured with infrared light and at worst 3 times it, in NaNO₂, and small entries were far rougher."}, "notes": ["The response has local fields but no excitons, and keeps r²SCAN's own gap, which is about 2.4 eV on its k-mesh, though a mesh can miss the band edges.", "d is half of χ⁽²⁾, in Voigt's notation with x, y and z along a, b and c. Symmetry, and Kleinman's at low frequency, gives the entries that aren't listed, and all change sign in the inverted crystal.", "A powder's d is Kurtz and Perry's root mean square over orientations, which ignores phase matching. The largest d is a size, without its sign.", "Miller's ratio is the powder's d over the cube of the mean linear susceptibility.", "A direction in square brackets is a lattice vector's.", "The values leave out spin–orbit coupling.", "The remaining notes are on the crystal's structure and ground state.", "The gap in r²SCAN is typically 20 to 30% too narrow, by our tests."], "structure": {"cell": {"a": 7.581}, "sites": [["Be", "16e", 0.373, 0.373, 0.373], ["Te", "4a", 0, 0, 0], ["O", "4c", 0.25, 0.25, 0.25], ["O", "24f", 0.2533, 0, 0]], "relaxed_in": "r²SCAN", "starting_structure": "a measured one from the Crystallography Open Database"}, "values": {"powder_d_pm_per_V": 0.1, "largest_d_with_pump_and_harmonic_polarised_alike_pm_per_V": 0.14, "light_polarised_for_that_d": "along [111]", "d_pm_per_V": {"d14": -0.12}, "refractive_index": 1.773, "miller_ratio_pm_per_V": 0.011}, "ground_state": {"method": "r²SCAN", "program": "dft", "energy_above_hull_meV_per_atom": 0, "magnetic_order": "none"}, "notes_on_the_results": {"notes": ["The structure was relaxed with older ones."]}, "run_times": {"this_property": ["r²SCAN DFPT Raman tensors and χ⁽²⁾ with their ground state (12 atoms, 5×5×5 k-mesh, further k-points of its own for the field's response): 41 s on 16 vCPUs (Intel Xeon)."]}}